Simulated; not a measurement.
{"formula": "Cd3BeTe4", "space_group": "I-42m", "property": "relaxed structure and formation energy", "method": {"name": "r²SCAN+rVV10", "program": "dft", "known_error": "On compounds with a large volume per atom in our tests, it missed measured formation enthalpies by 0.06 eV per atom and volumes by 1.7% on average. Its competing phases and elements may have used any of our builds. Put on one zero, their energies agreed within 0.13 meV per atom in nine of ten, but about one magnetic run in fifty ended in another state."}, "notes": ["A learned potential took the relaxation's first steps, and DFT finished it. No distortion of lower symmetry was looked for, except any that an order of spins or orbitals brings, so the crystal may be unstable against one.", "The values with spin–orbit coupling rest on a further run, with no atom moved. All the others leave it out.", "The hull is built from a list of measured and predicted phases of these elements, in the same method. Most of those were relaxed by a learned potential and then loosely by DFT, which in a few left the potential's cell as it was.", "A label such as Cd1 counts that element's sites, in the structure's order.", "The formation energy is relative to hcp Cd, hcp Be and trigonal Te.", "Our list of phases has no other structure of this formula, so none was compared.", "The gap in r²SCAN+rVV10 is typically 20 to 30% too narrow, by our tests.", "With spin–orbit coupling a gap in r²SCAN+rVV10 is usually too narrow, so it needn't be nearer the real one than the gap without."], "values": {"formation_energy_eV_per_atom": -0.487, "energy_above_hull_meV_per_atom": 15, "cohesive_energy_eV_per_atom": 2.72, "band_gap_eV": 1.68, "gap_is_direct": true, "least_direct_gap_eV": 1.68, "density_g_per_cm3": 5.73, "volume_Å3_per_atom": 31.04, "magnetic_order": "none", "formation_energy_with_spin_orbit_eV_per_atom": -0.479, "band_gap_with_spin_orbit_eV": 1.41, "least_direct_gap_with_spin_orbit_eV": 1.41, "dimensions_of_bonding": 3, "is_polar": false, "nearest_neighbours_Å": {"Be–Te": 2.46, "Cd–Te": 2.81}, "neighbours": {"Cd1": "4 Te at 2.84 Å [CdTe₄ tetrahedron, angles 105 to 120°]", "Cd2": "4 Te at 2.81 Å [CdTe₄ tetrahedron]", "Be": "4 Te at 2.46 Å [BeTe₄ tetrahedron]", "Te": "1 Be at 2.46 Å and 3 Cd (2 at 2.81 and 1 at 2.84 Å)"}, "lowest_mixture_of_other_formulas": [{"formula": "CdTe", "space_group": "F-43m", "share_of_atoms": 0.75, "formation_energy_eV_per_atom": -0.517, "structure_is_from": "the Materials Project"}, {"formula": "BeTe", "space_group": "F-43m", "share_of_atoms": 0.25, "formation_energy_eV_per_atom": -0.461, "structure_is_from": "the Materials Project"}], "energy_above_that_mixture_meV_per_atom": 15}, "structure": {"cell": {"a": 6.305, "c": 12.496}, "sites": [["Cd", "2a", 0, 0, 0], ["Cd", "4d", 0, 0.5, 0.25], ["Be", "2b", 0, 0, 0.5], ["Te", "8i", 0.2248, 0.2248, 0.3857]], "relaxed_in": "r²SCAN+rVV10", "before_relaxation": {"source": "a calculated one from the Alexandria database", "space_group": "I-42m", "cell": {"a": 6.375, "c": 12.657}, "sites": [["Cd", "2a", 0, 0, 0], ["Cd", "4d", 0, 0.5, 0.25], ["Be", "2b", 0, 0, 0.5], ["Te", "8i", 0.2233, 0.2233, 0.3862]]}}, "notes_on_the_results": {"notes": ["Through its 4 Te, each Cd shares corners with 8 Cd (Cd–Te–Cd 104 to 105°) and 4 Be. Through its 4 Te, Be shares corners with 12 Cd.", "No moments survive from a start with parallel spins.", "The band gap is direct, at Γ."]}, "run_times": {"relaxation_and_ground_state": ["The learned potential PET-MAD, first guess at the structure, which DFT may not use (8 atoms): 11 s on 4 vCPUs (AMD EPYC).", "r²SCAN+rVV10 single point, 3 runs (8 atoms): from 7 s (32 k-points) to 21 s (36 k-points, spin-polarised) on 4 vCPUs (AMD EPYC), summing to 42 s.", "r²SCAN+rVV10 relaxation (8 atoms, 36 k-points, 4 steps): 11 s on 4 vCPUs (AMD EPYC).", "r²SCAN+rVV10 single point with band energies, 2 runs (8 atoms, 36 k-points): 7 s (bands at 3 k-points) and 13 s (bands at 39 k-points) on 4 vCPUs (AMD EPYC).", "r²SCAN+rVV10+SOC single point with band energies, 2 runs (8 atoms, 32 k-points): 10 s (bands at 9 k-points) and 13 s (with a search for the band edges over many further k-points) on 16 vCPUs (AMD EPYC).", "Together these used 12 vCPU-minutes."]}}